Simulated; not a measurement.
{"material": "amorphous SiO₂/largely crystalline HfO₂ with an oxide layer of 75% Ga and 25% C", "family": "dipole layers between amorphous silica and largely crystalline hafnia", "design": {"dopant": "C", "codopant": "Ga", "share": 75}, "added_cations_1e14_per_cm2": {"C": 1.81, "Ga": 5.44}, "method": "Learned potentials made this structure. NEP89 quenched the two films, and PET-MAD relaxed them, and then, with every mass set to 25 u, melted the middle of the stack at 5000 K, held it at 3200 K for 4.5 ps, cooled it to 1400 K in 9 ps and then to 100 K, and relaxed it. r²SCAN at 500 eV (PAW, Γ point, dipole correction) then relaxed it for up to 12 steps, towards 0.12 eV/Å. Atoms tagged 0 stayed where the potentials put them, and those tagged 2 moved as one body. The undoped stacks' and crystalline oxides' values were calculated beforehand in the DFT code, with the same PAW files. A threshold shift is the vacuum step of a blank, which is the same stack with a layer of HfO₂, less this stack's. In trials with C alone, no chain of bonds joined the silica to the hafnia in 12 of 16 cells. The shift of such a cell is that of two separate faces with the oxide between them, and not of a bonded gate stack. About half of the carbon was free CO₂.", "check_against_measurements": "This method missed its check: for six elements, differences between mean shifts were 0.32 V off, where 0.25 was allowed and predicting no change gives 0.44. That supports a large change's direction, and not its size. The other quantities are unchecked. No measured shift was compared for C. No measured shift was compared for Ga.", "limits": "There is no silicon channel, gate metal or fixed charge, and the layer was put at the interface by hand. The potentials have no explicit long-range electrostatics. PET-MAD's energies favour large dipoles more than r²SCAN's do, so it probably exaggerates differences between layers. The slab's free faces can set its gap. The melt's height is fixed by an assumed volume for each oxide, which the added thickness mostly repeats.", "note": "This is one small glass. Its step scatters from glass to glass by 0.6 to 1.2 V, depending on the layer, so only the mean of many is a prediction. A state's shares are as the DFT code divides it among the atoms, and another division would give other shares.", "zero_of_the_shifts": "The blank only adds HfO₂ to HfO₂, which should shift nothing, yet its vacuum step lies 0.26 ± 0.05 V from that of the stack with no layer, for an unknown cause. So the zero of these shifts is unsure by about that much, and those from the blank were mostly more negative than the measured ones.", "threshold_shift_of_all_cells_V": {"mean": 0.051, "standard_error": 0.082, "cells": 126, "mean_from_the_stack_with_no_layer": 0.314}, "r2SCAN": {"vacuum_step_hafnia_less_silica_eV": -1.231, "slab_gap_eV": 3.796, "highest_filled_state_shares": {"O": 0.94, "Si": 0.0, "Hf": 0.04, "Ga": 0.01, "C": 0.0}, "lowest_empty_state_shares": {"O": 0.5, "Si": 0.03, "Hf": 0.08, "Ga": 0.36, "C": 0.03}, "threshold_shift_V": -0.396, "largest_force_left_eV_per_angstrom": 0.133, "dopants": {"C": {"effective_coordination_number": 2.99, "oxygen_bond_angstrom": 1.279, "share_of_its_oxygens_on_Si": 0.17, "share_of_its_oxygens_on_Hf": 0.67}, "Ga": {"effective_coordination_number": 3.69, "oxygen_bond_angstrom": 1.838, "share_of_its_oxygens_on_Si": 0.33, "share_of_its_oxygens_on_Hf": 0.62}}, "Si_O_Si_bridges": 44, "oxygens_on_one_Si": 8, "O_O_bonds": 0}, "structure_from_the_learned_potentials": {"cell_angstrom": [10.5, 10.5, 29.0], "elements": "O O O Si O Si Si Si O O O O O O Si O Si Si O O O O O O Si O Si O O Si Si Si O Si O O O Si Si O O O O O O O O Si O O O Si O Si O O O O O O Si O Si O Si O Si O Si O Si O O O O O O O Hf O O O O O O Hf Hf Hf O Hf O Hf O O Hf O O O O O O O O O O Hf O O Hf O O O O Hf O Hf Hf O O O O Hf O Hf O O Hf O O O Hf Hf O O Hf Hf Hf Hf O Hf Hf O O Hf Ga Ga O O O O Ga O O O O O Ga C O Ga Ga O C O O", "tags": "101000111111111001111000110001010101111100111011101011100000001001110000112112112122122211111222121211211222112211112222212112211111212222212221111111111111111111111", "positions_angstrom": [[5.608, 7.319, 11.5], [4.009, 0.845, 5.737], [1.633, 2.294, 12.035], [4.506, 9.771, 5.852], [3.148, 3.468, 6.204], [2.521, 4.906, 6.801], [3.654, 5.054, 9.75], [9.118, 2.979, 9.247], [5.558, 10.233, 9.485], [2.99, 6.258, 10.604], [10.252, 4.101, 12.558], [1.604, 8.095, 9.52], [3.507, 8.782, 11.261], [7.997, 0.174, 13.765], [6.917, 2.325, 11.256], [4.399, 2.02, 8.097], [7.486, 9.611, 6.043], [4.754, 1.196, 9.498], [3.981, 2.642, 12.74], [3.446, 1.13, 10.48], [7.382, 0.77, 11.339], [7.993, 0.663, 5.902], [10.472, 0.589, 6.286], [8.596, 8.468, 5.629], [4.755, 8.463, 12.243], [7.646, 6.593, 10.214], [9.773, 7.464, 6.185], [3.448, 8.718, 5.141], [9.188, 4.302, 8.314], [3.11, 2.439, 11.417], [3.411, 1.947, 6.799], [8.577, 7.504, 11.184], [0.634, 7.739, 5.295], [0.122, 2.714, 11.759], [2.069, 1.305, 7.458], [9.782, 1.414, 12.279], [9.469, 1.379, 16.651], [7.216, 10.112, 12.429], [2.336, 7.706, 10.899], [7.998, 3.161, 10.389], [2.666, 6.396, 6.093], [0.243, 10.16, 8.682], [7.896, 8.718, 12.0], [3.108, 3.698, 10.388], [6.519, 6.291, 15.639], [9.349, 5.873, 6.112], [5.638, 9.787, 12.632], [9.571, 0.598, 13.656], [9.636, 8.271, 10.26], [8.902, 1.745, 8.18], [5.647, 2.293, 10.274], [9.834, 4.478, 6.826], [5.277, 5.178, 9.972], [9.599, 5.367, 13.344], [10.464, 2.844, 10.145], [1.863, 9.152, 6.981], [10.144, 7.732, 7.762], [6.03, 9.548, 5.27], [9.42, 3.087, 6.02], [0.948, 4.583, 6.975], [9.185, 1.55, 6.58], [3.348, 5.159, 8.158], [6.039, 6.582, 10.136], [7.209, 9.273, 7.606], [2.166, 7.961, 5.866], [6.717, 2.978, 12.727], [0.141, 8.57, 9.051], [9.107, 6.466, 12.286], [1.078, 0.036, 7.342], [4.611, 9.432, 7.45], [5.838, 8.989, 8.404], [5.655, 7.423, 8.792], [0.51, 4.304, 20.287], [10.436, 9.781, 13.943], [1.644, 4.243, 23.807], [9.221, 5.729, 17.036], [7.794, 0.459, 18.76], [4.083, 0.734, 23.857], [3.78, 3.793, 17.103], [6.005, 4.285, 20.112], [1.679, 2.497, 21.85], [8.547, 4.848, 14.451], [1.643, 0.743, 23.803], [6.895, 7.738, 23.808], [0.352, 0.522, 20.285], [5.52, 4.237, 22.334], [0.272, 4.24, 22.331], [8.188, 5.986, 23.431], [2.89, 2.091, 16.922], [6.684, 2.447, 19.432], [5.252, 2.267, 18.006], [2.146, 5.551, 19.747], [5.283, 9.499, 18.37], [4.085, 4.236, 23.858], [5.52, 0.736, 22.335], [9.333, 0.739, 23.859], [3.647, 5.817, 18.278], [1.681, 9.488, 21.849], [2.801, 0.704, 19.426], [9.336, 4.238, 23.857], [0.305, 7.854, 20.108], [10.03, 1.951, 14.62], [9.652, 2.491, 22.041], [2.989, 3.744, 19.347], [8.015, 8.108, 18.998], [8.187, 9.486, 23.433], [9.657, 9.491, 22.044], [4.404, 2.486, 22.044], [6.741, 9.568, 19.685], [0.799, 5.658, 18.252], [6.93, 5.989, 21.848], [9.655, 5.989, 22.038], [2.778, 9.102, 17.832], [0.618, 5.58, 16.1], [5.674, 7.622, 20.172], [9.704, 4.114, 18.586], [8.185, 2.488, 23.434], [4.405, 9.485, 22.041], [6.931, 9.483, 21.85], [6.895, 4.24, 23.804], [1.645, 7.737, 23.801], [4.056, 0.665, 17.666], [1.681, 5.985, 21.845], [9.759, 7.333, 18.491], [2.854, 7.676, 19.976], [4.405, 5.986, 22.041], [0.269, 0.742, 22.334], [0.238, 9.69, 18.083], [0.307, 7.556, 16.657], [2.098, 8.704, 15.064], [1.7, 9.456, 19.734], [9.726, 0.976, 18.692], [9.337, 7.736, 23.854], [8.855, 5.737, 19.564], [0.272, 7.737, 22.329], [5.523, 7.735, 22.334], [2.936, 5.985, 23.43], [2.935, 2.488, 23.433], [4.085, 7.735, 23.858], [6.932, 6.002, 19.709], [2.936, 9.485, 23.432], [6.929, 2.486, 21.851], [6.892, 0.737, 23.804], [4.237, 7.71, 18.561], [5.276, 3.163, 13.812], [7.785, 4.907, 16.134], [10.186, 3.46, 16.259], [2.364, 4.795, 16.087], [6.087, 6.561, 17.806], [7.591, 3.952, 17.714], [1.317, 9.05, 16.681], [4.252, 7.877, 13.644], [5.088, 3.734, 15.483], [4.37, 10.398, 15.861], [1.291, 7.684, 12.106], [5.774, 0.817, 20.281], [1.902, 2.346, 19.841], [5.824, 6.783, 16.553], [0.241, 6.309, 14.204], [0.858, 8.196, 13.734], [3.997, 8.878, 15.074], [4.787, 7.537, 16.373], [9.908, 2.264, 15.871], [8.711, 2.637, 19.537], [0.557, 2.488, 18.511]]}, "structure_after_r2SCAN": {"cell_angstrom": [10.5, 10.5, 29.0], "elements": "O O O Si O Si Si Si O O O O O O Si O Si Si O O O O O O Si O Si O O Si Si Si O Si O O O Si Si O O O O O O O O Si O O O Si O Si O O O O O O Si O Si O Si O Si O Si O Si O O O O O O O Hf O O O O O O Hf Hf Hf O Hf O Hf O O Hf O O O O O O O O O O Hf O O Hf O O O O Hf O Hf Hf O O O O Hf O Hf O O Hf O O O Hf Hf O O Hf Hf Hf Hf O Hf Hf O O Hf Ga Ga O O O O Ga O O O O O Ga C O Ga Ga O C O O", "tags": "101000111111111001111000110001010101111100111011101011100000001001110000112112112122122211111222121211211222112211112222212112211111212222212221111111111111111111111", "positions_angstrom": [[5.749, 7.196, 11.449], [4.009, 0.845, 5.737], [1.714, 2.259, 12.003], [4.506, 9.771, 5.852], [3.148, 3.468, 6.204], [2.521, 4.906, 6.801], [3.764, 5.004, 9.714], [9.152, 2.961, 9.232], [5.601, 10.229, 9.474], [3.138, 6.229, 10.541], [10.229, 3.91, 12.411], [1.729, 8.1, 9.424], [3.66, 8.721, 11.165], [8.127, -0.009, 13.71], [6.976, 2.275, 11.243], [4.399, 2.02, 8.097], [7.486, 9.611, 6.043], [4.796, 1.18, 9.472], [4.072, 2.455, 12.72], [3.485, 1.082, 10.435], [7.423, 0.721, 11.352], [7.993, 0.663, 5.902], [10.472, 0.589, 6.286], [8.596, 8.468, 5.629], [4.865, 8.327, 12.172], [7.763, 6.527, 10.111], [9.773, 7.464, 6.185], [3.448, 8.718, 5.141], [9.188, 4.302, 8.314], [3.188, 2.375, 11.392], [3.411, 1.947, 6.799], [8.684, 7.396, 11.131], [0.634, 7.739, 5.295], [0.188, 2.527, 11.672], [2.069, 1.305, 7.458], [9.951, 1.172, 12.212], [9.516, 0.771, 16.557], [7.302, 10.0, 12.381], [2.47, 7.671, 10.79], [8.067, 3.125, 10.409], [2.666, 6.396, 6.093], [0.243, 10.16, 8.682], [7.984, 8.643, 11.864], [3.238, 3.672, 10.417], [6.625, 5.943, 15.443], [9.349, 5.873, 6.112], [5.743, 9.632, 12.627], [9.723, 0.306, 13.561], [9.811, 8.134, 10.276], [8.902, 1.745, 8.18], [5.707, 2.256, 10.261], [9.834, 4.478, 6.826], [5.397, 5.108, 9.85], [9.752, 5.206, 13.241], [10.52, 2.701, 10.066], [1.863, 9.152, 6.981], [10.144, 7.732, 7.762], [6.03, 9.548, 5.27], [9.42, 3.087, 6.02], [0.948, 4.583, 6.975], [9.185, 1.55, 6.58], [3.348, 5.159, 8.158], [6.15, 6.514, 10.051], [7.209, 9.273, 7.606], [2.166, 7.961, 5.866], [6.792, 2.942, 12.715], [0.227, 8.549, 9.032], [9.13, 6.352, 12.297], [1.078, 0.036, 7.342], [4.611, 9.432, 7.45], [5.838, 8.989, 8.404], [5.655, 7.423, 8.792], [0.587, 3.638, 20.193], [10.52, 9.453, 13.814], [1.707, 3.486, 23.713], [9.335, 5.218, 17.027], [7.859, -0.173, 18.837], [4.146, -0.023, 23.763], [3.793, 3.254, 17.038], [6.035, 3.527, 20.085], [1.742, 1.739, 21.756], [8.969, 4.652, 14.568], [1.706, -0.014, 23.709], [6.958, 6.98, 23.714], [0.358, -0.228, 20.201], [5.583, 3.48, 22.24], [0.335, 3.482, 22.238], [8.251, 5.229, 23.338], [2.988, 1.493, 16.942], [6.72, 1.673, 19.478], [5.397, 1.665, 17.973], [2.215, 4.934, 19.65], [5.367, 8.832, 18.281], [4.148, 3.479, 23.764], [5.583, -0.022, 22.241], [9.396, -0.018, 23.765], [3.758, 5.157, 18.173], [1.744, 8.73, 21.755], [2.855, 0.052, 19.406], [9.399, 3.481, 23.763], [0.422, 7.148, 20.029], [10.185, 1.57, 14.618], [9.714, 1.734, 21.948], [3.061, 3.122, 19.29], [8.137, 7.563, 18.74], [8.25, 8.728, 23.339], [9.72, 8.734, 21.95], [4.466, 1.728, 21.95], [6.816, 8.808, 19.601], [0.914, 5.016, 18.128], [6.993, 5.231, 21.754], [9.718, 5.231, 21.944], [2.853, 8.497, 17.778], [0.605, 5.015, 15.909], [5.783, 6.86, 20.021], [9.822, 3.559, 18.555], [8.248, 1.731, 23.34], [4.468, 8.728, 21.947], [6.994, 8.725, 21.756], [6.958, 3.483, 23.71], [1.708, 6.979, 23.707], [4.186, 0.098, 17.686], [1.744, 5.227, 21.751], [9.864, 6.758, 18.386], [2.953, 7.001, 19.885], [4.468, 5.228, 21.947], [0.332, -0.016, 22.24], [0.284, 9.037, 18.008], [0.473, 6.95, 16.554], [2.191, 8.409, 14.998], [1.774, 8.785, 19.663], [9.782, 0.337, 18.621], [9.4, 6.979, 23.76], [8.93, 5.169, 19.525], [0.335, 6.98, 22.235], [5.586, 6.978, 22.24], [2.999, 5.228, 23.336], [2.998, 1.73, 23.339], [4.148, 6.978, 23.764], [6.978, 5.157, 19.426], [2.999, 8.727, 23.338], [6.992, 1.729, 21.757], [6.955, -0.021, 23.71], [4.309, 7.078, 18.441], [5.348, 2.974, 13.799], [7.842, 4.622, 16.118], [10.126, 2.915, 16.362], [2.328, 4.15, 15.975], [6.134, 6.135, 17.599], [7.437, 3.82, 17.758], [1.408, 8.485, 16.624], [4.309, 7.64, 13.501], [5.196, 3.372, 15.513], [4.569, 9.931, 15.87], [1.421, 7.588, 11.978], [5.746, 0.047, 20.194], [1.997, 1.704, 19.758], [5.852, 6.342, 16.358], [0.508, 6.015, 14.03], [1.008, 7.905, 13.648], [4.084, 8.49, 15.024], [4.741, 6.974, 16.175], [9.952, 1.735, 15.878], [8.715, 2.068, 19.298], [0.623, 1.815, 18.484]]}, "run_times": ["melt and quench of 2 cells with the learned potential PET-MAD, 64 runs (165 atoms): 2,053 to 5,381 s each on 4 vCPUs (AMD EPYC, Intel Xeon).", "r²SCAN relaxation, 126 runs (165 atoms): 139 to 1,157 s each on 16 vCPUs (AMD EPYC, Intel Xeon).", "HSE06 single point, 4 runs (165 atoms): 400 to 751 s each on 16 vCPUs (AMD EPYC, Intel Xeon)."]}